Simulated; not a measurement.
{"formula": "FeGe(OH)6", "space_group": "P-1", "property": "relaxed structure and ground state", "method": {"name": "vdW-DF-cx", "program": "VASP 6.6.1", "in_general": "The crystal is relaxed with density functional theory in VASP, a plane-wave PAW code, using vdW-DF-cx, a nonlocal van der Waals functional, with spin. DFT starts from a learned potential's guess (PET-MAD or PET-OMat) where that lies near the starting structure, and from the starting structure too where the guess goes far. A few collinear magnetic orders are tried wherever a moment survives, and the relaxation keeps the starting symmetry unless such an order lowers it. All this is at 0 K, for perfectly ordered crystals, without zero-point energy, spin–orbit coupling or a Hubbard U. VASP gives the energies, forces and stresses, and our own optimiser moves the atoms and the cell, with the stress corrected for the finite cutoff.", "caveats": ["This functional's exchange is a GGA's, which makes a magnetic insulator's gap far too narrow, or closes it. In our test rev-vdW-DF2 gave NiCl₂ 1.0 eV, where HSE06 gave 4.2.", "The real crystal is in P4₂/n, with its H disordered. This is an ordered model of it."]}, "notes": ["This functional's exchange is a GGA's, which makes a magnetic insulator's gap far too narrow, or closes it. In our test rev-vdW-DF2 gave NiCl₂ 1.0 eV, where HSE06 gave 4.2."], "caution": "Some of these results are doubtful; see the notes after them.", "structure": {"cell": {"a": 7.402, "b": 7.493, "c": 7.512, "alpha": 90.13, "beta": 90.26, "gamma": 90.25}, "sites": [["Fe", "1a", 0, 0, 0], ["Fe", "1e", 0.5, 0.5, 0], ["Fe", "1f", 0.5, 0, 0.5], ["Fe", "1g", 0, 0.5, 0.5], ["Ge", "1b", 0, 0, 0.5], ["Ge", "1c", 0, 0.5, 0], ["Ge", "1d", 0.5, 0, 0], ["Ge", "1h", 0.5, 0.5, 0.5], ["O", "2i", 0.0599, 0.4252, 0.7658], ["O", "2i", 0.0749, 0.0763, 0.732], ["O", "2i", 0.087, 0.7361, 0.9377], ["O", "2i", 0.089, 0.7649, 0.5545], ["O", "2i", 0.2343, 0.0676, 0.4167], ["O", "2i", 0.2374, 0.4327, 0.0778], ["O", "2i", 0.2633, 0.0826, 0.0626], ["O", "2i", 0.2649, 0.4205, 0.4277], ["O", "2i", 0.4109, 0.5555, 0.7345], ["O", "2i", 0.4149, 0.9408, 0.7635], ["O", "2i", 0.4274, 0.7671, 0.0745], ["O", "2i", 0.4364, 0.7353, 0.4284], ["H", "2i", 0.0676, 0.2899, 0.7577], ["H", "2i", 0.097, 0.7397, 0.8054], ["H", "2i", 0.203, 0.0336, 0.7421], ["H", "2i", 0.2158, 0.7607, 0.5087], ["H", "2i", 0.2397, 0.0605, 0.2828], ["H", "2i", 0.2415, 0.4374, 0.2127], ["H", "2i", 0.2592, 0.2181, 0.0588], ["H", "2i", 0.26, 0.2863, 0.4355], ["H", "2i", 0.2845, 0.5083, 0.7372], ["H", "2i", 0.2974, 0.7568, 0.0347], ["H", "2i", 0.4025, 0.8082, 0.7595], ["H", "2i", 0.4318, 0.7396, 0.2948]], "relaxed_in": "vdW-DF-cx", "starting_structure": "one from the Crystallography Open Database (Ross et al., American Mineralogist, 1988), to which we added H by geometry", "before_relaxation": {"space_group": "P1", "cell": {"a": 7.488, "b": 7.594, "c": 7.594, "alpha": 90, "beta": 90, "gamma": 90}, "sites": [["Fe", "1a", 0, 0, 0], ["Fe", "1a", 0, 0.5, 0.5], ["Fe", "1a", 0.5, 0, 0.5], ["Fe", "1a", 0.5, 0.5, 0], ["Ge", "1a", 0, 0, 0.5], ["Ge", "1a", 0, 0.5, 0], ["Ge", "1a", 0.5, 0, 0], ["Ge", "1a", 0.5, 0.5, 0.5], ["O", "1a", 0.065, 0.073, 0.268], ["O", "1a", 0.065, 0.427, 0.232], ["O", "1a", 0.083, 0.733, 0.057], ["O", "1a", 0.083, 0.767, 0.443], ["O", "1a", 0.233, 0.063, 0.579], ["O", "1a", 0.233, 0.437, 0.921], ["O", "1a", 0.267, 0.079, 0.937], ["O", "1a", 0.267, 0.421, 0.563], ["O", "1a", 0.417, 0.557, 0.267], ["O", "1a", 0.417, 0.943, 0.233], ["O", "1a", 0.435, 0.732, 0.573], ["O", "1a", 0.435, 0.768, 0.927], ["O", "1a", 0.565, 0.232, 0.073], ["O", "1a", 0.565, 0.268, 0.427], ["O", "1a", 0.583, 0.057, 0.767], ["O", "1a", 0.583, 0.443, 0.733], ["O", "1a", 0.733, 0.579, 0.437], ["O", "1a", 0.733, 0.921, 0.063], ["O", "1a", 0.767, 0.563, 0.079], ["O", "1a", 0.767, 0.937, 0.421], ["O", "1a", 0.917, 0.233, 0.557], ["O", "1a", 0.917, 0.267, 0.943], ["O", "1a", 0.935, 0.573, 0.768], ["O", "1a", 0.935, 0.927, 0.732], ["H", "1a", 0.0227, 0.1965, 0.2717], ["H", "1a", 0.098, 0.7688, 0.3135], ["H", "1a", 0.1963, 0.4359, 0.2196], ["H", "1a", 0.2124, 0.7271, 0.0308], ["H", "1a", 0.216, 0.0491, 0.7075], ["H", "1a", 0.2178, 0.462, 0.7939], ["H", "1a", 0.2824, 0.2997, 0.5176], ["H", "1a", 0.2879, 0.2068, 0.9522], ["H", "1a", 0.2896, 0.9767, 0.2244], ["H", "1a", 0.303, 0.7289, 0.5668], ["H", "1a", 0.4159, 0.6869, 0.2785], ["H", "1a", 0.4747, 0.7769, 0.803], ["H", "1a", 0.5237, 0.2194, 0.1962], ["H", "1a", 0.5886, 0.3134, 0.7201], ["H", "1a", 0.6963, 0.2832, 0.4233], ["H", "1a", 0.7091, 0.021, 0.7825], ["H", "1a", 0.7216, 0.7069, 0.4594], ["H", "1a", 0.726, 0.7974, 0.0222], ["H", "1a", 0.7762, 0.9521, 0.2918], ["H", "1a", 0.7836, 0.5463, 0.2072], ["H", "1a", 0.7914, 0.2798, 0.9815], ["H", "1a", 0.8034, 0.5682, 0.7798], ["H", "1a", 0.9015, 0.2142, 0.6851], ["H", "1a", 0.9726, 0.8023, 0.7243]]}}, "values": {"volume_Å3_per_atom": 7.44, "density_g_per_cm3": 3.68, "formation_energy_eV_per_atom": -1.165, "band_gap_eV": 0.14, "least_direct_gap_eV": 0.14, "magnetic_order": "ferromagnetic", "net_spin_moment_μB_per_formula_unit": 4.0, "largest_atomic_spin_moment_μB": 3.41}, "notes_on_the_results": {"notes": ["Relaxed FeGe(OH)₆: space group P-1, 56 atoms in the primitive cell, 7.44 Å³ per atom, 3.68 g/cm³", "The crystal began in space group P1 with 56 atoms in the primitive cell, and ended within 0.03 Å of this higher symmetry.", "Neighbours: Fe1, Fe2, Fe3 and Fe4 have 6 O at 2.09 to 2.17 Å [FeO₆ octahedron, angles 84 to 96°]. Ge1, Ge2, Ge3 and Ge4 have 6 O at 1.90 to 1.94 Å [GeO₆ octahedron]. O1, O2, O3, O4, O5, O6, O7, O8, O9, O10, O11 and O12 have 1 H at 1.00 to 1.02 Å, 1 Ge at 1.90 to 1.94 Å and 1 Fe at 2.09 to 2.17 Å (Ge–O–Fe 133 to 138°). H1, H3, H5, H6, H7, H8, H10 and H12 have 1 O at 1.00 to 1.02 Å, and face 1 O at 1.61 to 1.72 Å (O–H···O 171 to 176°). H2, H4, H9 and H11 have 1 O at 1.00 Å, and face 1 O at 1.75 to 1.90 Å (O–H···O 172 to 176°). The shortest Fe–Ge distance is 3.70 Å.", "This relaxation began from a learned potential's guess, far from the starting structure, from which the calculation couldn't be completed.", "Formation energy: −1.165 eV per atom, from ferromagnetic bcc Fe (space group Im-3m), Ge (space group Fd-3m), O₂ molecules and H₂ molecules.", "Magnetism: undecided, since a doubled cell would be over our limit of 80 atoms, and so no order that alternates from cell to cell was tried. The results here are for the lowest order that was found without doubling the cell, which is ferromagnetic, with a net moment of 4.00 μB per formula unit (μ₀M = 0.448 T). The moments within atomic spheres, whose radii are about 0.4 of each atom's shortest bond and so grow with it, are Fe4 3.41, Fe1 3.35, Fe2 3.38, Fe3 3.39 μB.", "This is the lowest state found from nine collinear starts. On the structure relaxed from parallel spins, rougher runs with fewer k-points give the states these energies in meV per Fe, by the share of pairs that are opposed: parallel, 0; none of Fe3–Fe4 at 5.26 Å, all of Fe1–Fe2 at 5.26 Å and none of Fe2–Fe4 at 5.26 Å, +3.5; none of Fe3–Fe4 at 5.26 Å, all of Fe1–Fe2 at 5.26 Å and all of Fe2–Fe4 at 5.26 Å, +3.6; all of Fe3–Fe4 at 5.26 Å, all of Fe1–Fe2 at 5.26 Å and none of Fe2–Fe4 at 5.26 Å, +5.3. The list leaves out further states, from +5.5 up.", "Band gap (vdW-DF-cx): 0.14 eV, direct, at Γ. Both edges belong to the minority spin."]}, "run_times": {"this_calculation": ["The learned potential PET-OMat, first guess at the structure, which DFT may not use (56 atoms): 25 s on 4 vCPUs (AMD EPYC).", "VASP, vdW-DF-cx single point, 12 runs (56 atoms): from 3.6 min (3×3×3 k-mesh, light settings) to 3.6 h (3×3×3 k-mesh, spin-polarised, light settings) on 32 vCPUs (AMD EPYC), summing to 16 h.", "The learned potential PET-OMat, finite-difference Hessian to precondition DFT's relaxation, 6 runs (56 atoms): 35 to 73 s each on 4 vCPUs (AMD EPYC), summing to 5.9 min.", "VASP, vdW-DF-cx relaxation, 4 runs (56 atoms): from 46 min (36 k-points, 9 steps) to 8.2 h (36 k-points, spin-polarised, 9 steps) on 32 vCPUs, summing to 21 h.", "VASP, vdW-DF-cx relaxation, unfinished, 2 runs (56 atoms, spin-polarised): 5.0 h (48 k-points) and 10 h (16 k-points) on 32 vCPUs (AMD EPYC).", "VASP, vdW-DF-cx single point with band energies (56 atoms, 48 k-points, bands at 182 k-points, spin-polarised): 3.0 h on 32 vCPUs (AMD EPYC).", "Together these used 1771 vCPU-hours."]}}